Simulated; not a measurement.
{"formula": "Y2NiZnSi2", "space_group": "Pmm2", "property": "Bader charges", "method": {"name": "r²SCAN, with Bader's analysis of the density", "program": "our DFT code", "known_error": "In our tests on over 100 crystals, our DFT code's and VASP's mean charges of an element differed by 0.01 e in the median, and by about 0.3 e at most, in perchlorates, where our DFT code's match a calculation with all the electrons."}, "notes": ["Sites are numbered by element in the order of the structure's list, and are given only where an element's atoms differ by 0.05 e or more.", "A Bader charge is not an oxidation state: in a salt it's usually smaller, and in an alloy it also counts how the atoms share the space.", "Our own script averages the atoms' charges, and gives any maximum of the density on a bond between two like atoms of a non-metal or metalloid to those atoms.", "Electrons between the atoms, as in an electride, count as an atom's unless the density has a maximum there."], "values": {"mean_charges_e": {"Y": 1.74, "Ni": -1.03, "Zn": -0.65, "Si": -0.9}, "charges_of_unlike_sites_e": {"Si1": -0.94, "Si2": -0.86}, "mean_basin_volumes_Å3": {"Y": 15.6, "Ni": 18.6, "Zn": 19.4, "Si": 22.2}}, "structure": {"cell": {"a": 4.075, "b": 4, "c": 6.975}, "sites": [["Y", "1a", 0, 0, 0], ["Y", "1b", 0, 0.5, 0.4826], ["Ni", "1c", 0.5, 0, 0.3197], ["Zn", "1d", 0.5, 0.5, 0.825], ["Si", "1c", 0.5, 0, 0.6429], ["Si", "1d", 0.5, 0.5, 0.1663]], "relaxed_in": "r²SCAN", "starting_structure": "a calculated one, made by putting other elements into a structure from the Materials Project or the Crystallography Open Database and relaxing it with the learned potential PET-OMat"}, "ground_state": {"method": "r²SCAN", "program": "our DFT code", "energy_above_hull_meV_per_atom": 7, "magnetic_order": "none"}, "run_times": {"this_property": ["Our DFT code, r²SCAN single point with Bader charges (6 atoms, 720 k-points): 33 s on 4 vCPUs (AMD EPYC)."]}}